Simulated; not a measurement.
{"material": "amorphous Ba₀.₆Si₀.₄O₁.₄ on Ge₇Sn", "family": "amorphous insulators on silicon, germanium and other cubic channels", "design": {"channel": "Ge7Sn", "host": "Ba", "guest": "Si", "share": 0.4, "nitrogen": 0}, "what": "one periodic stack of amorphous Ba₀.₆Si₀.₄O₁.₄ and Ge₇Sn(001), with two interfaces", "formula": "Ba33Sn12Ge76O93Si22", "method": "A stack is periodic, with two abrupt interfaces on Ge₇Sn(001), and has no native oxide, interlayer, hydrogen or fixed charge. The insulator has just enough extra anions to take the electrons of the faces' cut bonds. The channel is an unstrained, ordered cell of eight atoms, and not a random alloy. The insulator was melted and quenched between the faces by the learned potential PET-MAD, with every mass set to 25 u, under restraints that keep the channel whole, its back bonds free of anions, the anions apart and the film unpolarised. Then r²SCAN relaxed it for up to about eight steps at one k-point, with the channel's inner planes held, and lined up the two sides by the potentials at their atoms. The insulator's edges are medians over 6 cells of the glass alone, which PET-MAD quenched and r²SCAN relaxed. They are from PBE0 with 1/ε∞ of exact exchange, in one snapshot of PET-MAD's zero-point and 300 K vibrations. The channel's edges are HSE06's at r²SCAN's lattice, with the valence edge raised as spin–orbit coupling raises r²SCAN's. The code is our DFT code, but for the channel's lattice and spin–orbit shift and the glass's ε∞, which are VASP's.", "check_against_measurements": {"summary": "This method failed its check, against internal photoemission from one group on 12 channels and photoemission from seven groups on silicon. Between channels, a change in the insulator's conduction edge over the channel's valence edge was 0.68 eV off (root mean square), where 0.5 was allowed and predicting no change gives 0.70. A change of insulator was 0.69 eV off for electrons, against 0.64, and 0.87 for holes, against 0.92. Without silica, both were about twice as far off as predicting no change. Against internal photoemission, the conduction edges of insulators other than silica lay 0.5 eV too low on silicon, on average, and 0.5 eV too high on germanium. Barriers for holes were 0.7 eV too high on average, and Al₂O₃'s and HfO₂'s on silicon 0.9 to 2.3 eV too high. Nine of the alloy channels weren't compared, SiGe among them. The channel's gap, which the barrier for electrons subtracts, is unchecked, as are the density, the permittivity and the bonds.", "properties": {}}, "caveats": ["The potential feels no long-range field, and it sets where the ions near the interface end up, and so the interface's dipole. Melting eight pairs again in r²SCAN moved their mean barriers by up to 0.7 eV, and the standard errors leave that out.", "A stack has a gap if r²SCAN gives it over 0.3 eV at its one k-point. The others are averaged in, and the mean is unsound if they are the majority.", "By our own rule, a cell is partly crystallised if its cations' strongest Bragg peak is over half a perfect crystal's. Glassy ones have 0.15 to 0.4 of it, and some lie between.", "The hybrid's gaps of these glasses can miss those of real films by about 2 eV either way. Silica's is 9.9 eV against a measured 8.9 (Afanas'ev and Stesmans, 2000)."], "caution": "Some of these results are doubtful; see the notes after them.", "this_stack": {"electron_barrier_ev": 4.002, "hole_barrier_ev": 2.259, "r2scan_gap_at_one_k_point_ev": 0.085}, "mean_of_all_stacks": {"electron_barrier_ev": 3.412, "hole_barrier_ev": 2.848, "percent_with_a_gap": 70.0}, "partly_crystallised": false, "strongest_bragg_peak_of_the_cations": 0.159, "mean_atom_of_the_channel_faces": {"bonds_to_insulator_anions": 1.938, "bonds_to_insulator_cations": 0.0, "bonds_along_the_face": 0.0, "share_with_under_four_bonds": 0.125}, "largest_force_left_ev_angstrom": 0.107, "quench_ps": 13.8, "structure_from_learned_potential": {"lattice_angstrom": [[11.592, 0.0, 0.0], [0.0, 11.592, 0.0], [0.0, 0.0, 36.943]], "sites_fractional": [["Ge", 0.0168, 0.9909, 0.3984], ["Ge", 0.2043, 0.2277, 0.4013], ["Ge", 0.9896, 0.4929, 0.3981], ["Ge", 0.2669, 0.7825, 0.3915], ["Ge", 0.4862, 0.9726, 0.3915], ["Ge", 0.778, 0.2911, 0.4008], ["Ge", 0.5396, 0.5145, 0.3995], ["Ge", 0.7226, 0.747, 0.3991], ["Ge", 0.1156, 0.3701, 0.3572], ["Sn", 0.37, 0.1361, 0.3575], ["Ge", 0.1306, 0.8901, 0.3512], ["Sn", 0.3782, 0.6147, 0.3589], ["Ge", 0.6406, 0.3849, 0.3554], ["Sn", 0.8775, 0.1242, 0.3588], ["Ge", 0.6188, 0.8649, 0.3519], ["Sn", 0.8766, 0.641, 0.3575], ["Ge", 0.9995, 0.252, 0.3147], ["Ge", 0.2546, 0.0065, 0.3128], ["Ge", 0.0093, 0.759, 0.3145], ["Ge", 0.2436, 0.4915, 0.3169], ["Ge", 0.5097, 0.2597, 0.3167], ["Ge", 0.7448, 0.9969, 0.3161], ["Ge", 0.4967, 0.7449, 0.3137], ["Ge", 0.7551, 0.5051, 0.3145], ["Ge", 0.125, 0.125, 0.2759], ["Ge", 0.375, 0.375, 0.2759], ["Ge", 0.125, 0.625, 0.2759], ["Ge", 0.375, 0.875, 0.2759], ["Ge", 0.625, 0.125, 0.2759], ["Ge", 0.875, 0.375, 0.2759], ["Ge", 0.625, 0.625, 0.2759], ["Ge", 0.875, 0.875, 0.2759], ["Ge", 0.0041, 0.9959, 0.2379], ["Ge", 0.2459, 0.2541, 0.2379], ["Ge", 0.0041, 0.4959, 0.2379], ["Ge", 0.2459, 0.7541, 0.2379], ["Ge", 0.5041, 0.9959, 0.2379], ["Ge", 0.7459, 0.2541, 0.2379], ["Ge", 0.5041, 0.4959, 0.2379], ["Ge", 0.7459, 0.7541, 0.2379], ["Ge", 0.125, 0.375, 0.1974], ["Sn", 0.375, 0.125, 0.1974], ["Ge", 0.125, 0.875, 0.1974], ["Sn", 0.375, 0.625, 0.1974], ["Ge", 0.625, 0.375, 0.1974], ["Sn", 0.875, 0.125, 0.1974], ["Ge", 0.625, 0.875, 0.1974], ["Sn", 0.875, 0.625, 0.1974], ["Ge", 0.0041, 0.2541, 0.1569], ["Ge", 0.2459, 0.9959, 0.1569], ["Ge", 0.0041, 0.7541, 0.1569], ["Ge", 0.2459, 0.4959, 0.1569], ["Ge", 0.5041, 0.2541, 0.1569], ["Ge", 0.7459, 0.9959, 0.1569], ["Ge", 0.5041, 0.7541, 0.1569], ["Ge", 0.7459, 0.4959, 0.1569], ["Ge", 0.125, 0.125, 0.119], ["Ge", 0.375, 0.375, 0.119], ["Ge", 0.125, 0.625, 0.119], ["Ge", 0.375, 0.875, 0.119], ["Ge", 0.625, 0.125, 0.119], ["Ge", 0.875, 0.375, 0.119], ["Ge", 0.625, 0.625, 0.119], ["Ge", 0.875, 0.875, 0.119], ["Ge", 0.0068, 0.999, 0.0785], ["Ge", 0.2507, 0.2465, 0.0803], ["Ge", 0.0019, 0.5017, 0.0817], ["Ge", 0.2441, 0.7564, 0.08], ["Ge", 0.5031, 0.0019, 0.0796], ["Ge", 0.7476, 0.2491, 0.0795], ["Ge", 0.5029, 0.5, 0.0816], ["Ge", 0.7516, 0.7501, 0.0818], ["Ge", 0.125, 0.3782, 0.045], ["Sn", 0.3546, 0.1015, 0.0348], ["Ge", 0.1378, 0.8847, 0.0368], ["Sn", 0.3822, 0.6362, 0.04], ["Ge", 0.6243, 0.379, 0.0427], ["Sn", 0.8774, 0.1233, 0.0351], ["Ge", 0.6402, 0.8805, 0.0445], ["Sn", 0.87, 0.6193, 0.0381], ["Ge", 0.9927, 0.29, 0.001], ["Ge", 0.2937, 0.9162, 0.9821], ["Ge", 0.9908, 0.7727, 0.9999], ["Ge", 0.2628, 0.4798, 0.0053], ["Ge", 0.4759, 0.2715, 0.0048], ["Ge", 0.7701, 0.9598, 0.9954], ["Ge", 0.5215, 0.7721, 0.0031], ["Ge", 0.7473, 0.4834, 0.9959], ["O", 0.0564, 0.7165, 0.9585], ["Si", 0.5325, 0.6491, 0.5376], ["Ba", 0.9163, 0.2222, 0.6168], ["Ba", 0.7909, 0.0326, 0.4575], ["Ba", 0.6062, 0.8205, 0.6245], ["O", 0.7551, 0.8241, 0.4367], ["O", 0.5219, 0.2644, 0.7174], ["Ba", 0.301, 0.8692, 0.581], ["O", 0.4171, 0.7961, 0.6635], ["Ba", 0.2205, 0.2145, 0.9173], ["O", 0.2185, 0.6924, 0.908], ["O", 0.9191, 0.895, 0.7003], ["Si", 0.1095, 0.6659, 0.4586], ["Ba", 0.1248, 0.5604, 0.6074], ["O", 0.6652, 0.2424, 0.6605], ["O", 0.8816, 0.8615, 0.9794], ["O", 0.8479, 0.2155, 0.8742], ["O", 0.5619, 0.8831, 0.8686], ["Ba", 0.8597, 0.2352, 0.7641], ["O", 0.2865, 0.4081, 0.6128], ["Ba", 0.967, 0.4716, 0.9206], ["O", 0.3357, 0.5768, 0.8564], ["Ba", 0.7368, 0.5963, 0.7057], ["O", 0.2699, 0.2262, 0.5326], ["Ba", 0.0563, 0.8857, 0.8784], ["O", 0.3636, 0.3757, 0.9876], ["O", 0.4583, 0.8934, 0.8031], ["O", 0.7194, 0.3666, 0.8399], ["O", 0.0223, 0.4183, 0.5605], ["O", 0.3399, 0.8031, 0.8587], ["Si", 0.8876, 0.4529, 0.5575], ["Si", 0.1029, 0.0955, 0.8], ["Si", 0.7855, 0.9296, 0.7069], ["O", 0.4489, 0.8987, 0.9836], ["O", 0.2417, 0.6381, 0.6717], ["O", 0.121, 0.9625, 0.8142], ["O", 0.8862, 0.3946, 0.4176], ["O", 0.796, 0.3441, 0.5576], ["Ba", 0.1617, 0.3956, 0.8158], ["O", 0.9748, 0.4254, 0.7794], ["Ba", 0.1615, 0.9554, 0.4815], ["O", 0.1921, 0.8493, 0.6498], ["O", 0.0235, 0.7516, 0.4779], ["O", 0.7291, 0.4513, 0.9074], ["Ba", 0.3474, 0.4409, 0.6752], ["O", 0.5035, 0.7495, 0.5663], ["O", 0.2039, 0.6092, 0.4869], ["Ba", 0.8406, 0.7745, 0.5218], ["Si", 0.7216, 0.2286, 0.852], ["O", 0.0659, 0.1174, 0.6464], ["Si", 0.4412, 0.9043, 0.8469], ["O", 0.2061, 0.5435, 0.9637], ["O", 0.3761, 0.8757, 0.4111], ["Si", 0.3452, 0.6869, 0.8846], ["Si", 0.283, 0.7737, 0.6748], ["Ba", 0.2391, 0.1857, 0.607], ["O", 0.3741, 0.0607, 0.493], ["O", 0.8699, 0.3787, 0.9858], ["O", 0.709, 0.6217, 0.636], ["O", 0.8511, 0.7469, 0.5947], ["O", 0.5152, 0.4386, 0.4383], ["Ba", 0.0764, 0.2872, 0.505], ["O", 0.8876, 0.6269, 0.7537], ["O", 0.2654, 0.8172, 0.7179], ["Si", 0.6269, 0.3312, 0.6951], ["O", 0.2669, 0.0003, 0.9449], ["O", 0.0546, 0.3171, 0.8749], ["Ba", 0.4304, 0.1692, 0.8048], ["O", 0.9323, 0.637, 0.6539], ["O", 0.1864, 0.7473, 0.4303], ["Ba", 0.5127, 0.8684, 0.4829], ["O", 0.9945, 0.1586, 0.8241], ["Si", 0.3837, 0.1423, 0.5289], ["Si", 0.8681, 0.6666, 0.8526], ["Ba", 0.7143, 0.9318, 0.8115], ["O", 0.562, 0.0216, 0.4287], ["Ba", 0.4969, 0.8883, 0.7276], ["Ba", 0.6886, 0.4673, 0.4889], ["Si", 0.4389, 0.1574, 0.7027], ["O", 0.5335, 0.0701, 0.6818], ["O", 0.2443, 0.2822, 0.4423], ["O", 0.2127, 0.1796, 0.8067], ["Ba", 0.978, 0.9097, 0.6282], ["O", 0.7358, 0.3619, 0.7191], ["O", 0.7038, 0.9949, 0.9546], ["Si", 0.6866, 0.4744, 0.8663], ["O", 0.5463, 0.4909, 0.8659], ["Ba", 0.3519, 0.4254, 0.5464], ["Ba", 0.1599, 0.0479, 0.7027], ["Si", 0.0007, 0.0542, 0.5507], ["Si", 0.9875, 0.1965, 0.8668], ["O", 0.3657, 0.3835, 0.8941], ["Ba", 0.5118, 0.4855, 0.9401], ["O", 0.7147, 0.2529, 0.4415], ["O", 0.9542, 0.6012, 0.8247], ["O", 0.7404, 0.5979, 0.8519], ["O", 0.8592, 0.5405, 0.5251], ["O", 0.3995, 0.0672, 0.5659], ["Si", 0.9761, 0.5648, 0.7812], ["O", 0.8835, 0.0345, 0.5749], ["O", 0.6912, 0.9602, 0.5091], ["O", 0.8629, 0.5128, 0.5988], ["O", 0.052, 0.1774, 0.5648], ["O", 0.5432, 0.2449, 0.9634], ["O", 0.85, 0.8025, 0.8452], ["Si", 0.2833, 0.679, 0.5168], ["O", 0.0935, 0.9498, 0.5581], ["O", 0.6047, 0.6938, 0.9733], ["Ba", 0.642, 0.4318, 0.6072], ["O", 0.629, 0.1951, 0.8826], ["O", 0.3918, 0.0284, 0.8593], ["Si", 0.4103, 0.4504, 0.8585], ["O", 0.4934, 0.2342, 0.5231], ["O", 0.3389, 0.2035, 0.6766], ["O", 0.5712, 0.4433, 0.676], ["O", 0.3919, 0.0841, 0.7363], ["O", 0.3908, 0.3843, 0.8213], ["O", 0.0534, 0.1056, 0.7593], ["O", 0.7162, 0.1544, 0.8157], ["O", 0.6458, 0.0524, 0.6189], ["O", 0.6374, 0.6257, 0.4148], ["Si", 0.1911, 0.6792, 0.9513], ["O", 0.2936, 0.8149, 0.5109], ["Si", 0.6525, 0.0994, 0.6589], ["Ba", 0.7538, 0.2216, 0.9402], ["O", 0.9762, 0.0677, 0.5066], ["O", 0.7654, 0.0448, 0.6787], ["Ba", 0.471, 0.2223, 0.4513], ["O", 0.451, 0.6802, 0.9112], ["O", 0.6948, 0.8281, 0.6939], ["O", 0.2716, 0.7611, 0.976], ["O", 0.0571, 0.5521, 0.4369], ["O", 0.5552, 0.5197, 0.5535], ["Ba", 0.6724, 0.1127, 0.5532], ["Ba", 0.2366, 0.792, 0.7893], ["O", 0.1076, 0.6141, 0.7737], ["O", 0.0631, 0.2816, 0.9601], ["O", 0.7434, 0.9731, 0.7463], ["O", 0.9166, 0.66, 0.8934], ["Ba", 0.6829, 0.7615, 0.912], ["O", 0.6344, 0.681, 0.5096], ["O", 0.1177, 0.1038, 0.4143], ["Si", 0.8399, 0.6368, 0.6208], ["Ba", 0.5004, 0.0477, 0.9201], ["Ba", 0.0423, 0.7121, 0.7096], ["O", 0.0372, 0.0959, 0.8923], ["O", 0.415, 0.6264, 0.5111], ["O", 0.242, 0.6451, 0.5571]]}, "structure_after_r2scan": {"lattice_angstrom": [[11.592, 0.0, 0.0], [0.0, 11.592, 0.0], [0.0, 0.0, 36.943]], "sites_fractional": [["Ge", 0.0168, 0.9938, 0.4005], ["Ge", 0.2043, 0.2314, 0.3999], ["Ge", 0.9857, 0.4892, 0.3965], ["Ge", 0.2609, 0.7814, 0.391], ["Ge", 0.4823, 0.9696, 0.3917], ["Ge", 0.7728, 0.2881, 0.3999], ["Ge", 0.5369, 0.5122, 0.3989], ["Ge", 0.7177, 0.7484, 0.3979], ["Ge", 0.1143, 0.3705, 0.3551], ["Sn", 0.3688, 0.1342, 0.3563], ["Ge", 0.1239, 0.891, 0.351], ["Sn", 0.3747, 0.6142, 0.3584], ["Ge", 0.6372, 0.3833, 0.3538], ["Sn", 0.8741, 0.1208, 0.3585], ["Ge", 0.6164, 0.8666, 0.3504], ["Sn", 0.8736, 0.6401, 0.3566], ["Ge", 0.9968, 0.2489, 0.3147], ["Ge", 0.2513, 0.0026, 0.3129], ["Ge", 0.0082, 0.7582, 0.3141], ["Ge", 0.2432, 0.4912, 0.3158], ["Ge", 0.5082, 0.2579, 0.3159], ["Ge", 0.7438, 0.9964, 0.3151], ["Ge", 0.4956, 0.7436, 0.3135], ["Ge", 0.7535, 0.5037, 0.314], ["Ge", 0.125, 0.125, 0.2759], ["Ge", 0.375, 0.375, 0.2759], ["Ge", 0.125, 0.625, 0.2759], ["Ge", 0.375, 0.875, 0.2759], ["Ge", 0.625, 0.125, 0.2759], ["Ge", 0.875, 0.375, 0.2759], ["Ge", 0.625, 0.625, 0.2759], ["Ge", 0.875, 0.875, 0.2759], ["Ge", 0.0041, 0.9959, 0.2379], ["Ge", 0.2459, 0.2541, 0.2379], ["Ge", 0.0041, 0.4959, 0.2379], ["Ge", 0.2459, 0.7541, 0.2379], ["Ge", 0.5041, 0.9959, 0.2379], ["Ge", 0.7459, 0.2541, 0.2379], ["Ge", 0.5041, 0.4959, 0.2379], ["Ge", 0.7459, 0.7541, 0.2379], ["Ge", 0.125, 0.375, 0.1974], ["Sn", 0.375, 0.125, 0.1974], ["Ge", 0.125, 0.875, 0.1974], ["Sn", 0.375, 0.625, 0.1974], ["Ge", 0.625, 0.375, 0.1974], ["Sn", 0.875, 0.125, 0.1974], ["Ge", 0.625, 0.875, 0.1974], ["Sn", 0.875, 0.625, 0.1974], ["Ge", 0.0041, 0.2541, 0.1569], ["Ge", 0.2459, 0.9959, 0.1569], ["Ge", 0.0041, 0.7541, 0.1569], ["Ge", 0.2459, 0.4959, 0.1569], ["Ge", 0.5041, 0.2541, 0.1569], ["Ge", 0.7459, 0.9959, 0.1569], ["Ge", 0.5041, 0.7541, 0.1569], ["Ge", 0.7459, 0.4959, 0.1569], ["Ge", 0.125, 0.125, 0.119], ["Ge", 0.375, 0.375, 0.119], ["Ge", 0.125, 0.625, 0.119], ["Ge", 0.375, 0.875, 0.119], ["Ge", 0.625, 0.125, 0.119], ["Ge", 0.875, 0.375, 0.119], ["Ge", 0.625, 0.625, 0.119], ["Ge", 0.875, 0.875, 0.119], ["Ge", 0.0064, 0.0001, 0.0783], ["Ge", 0.2456, 0.2481, 0.0804], ["Ge", 0.002, 0.5006, 0.0815], ["Ge", 0.2444, 0.7542, 0.0808], ["Ge", 0.506, 0.9967, 0.0804], ["Ge", 0.7466, 0.248, 0.0794], ["Ge", 0.5034, 0.4967, 0.0818], ["Ge", 0.7529, 0.749, 0.0821], ["Ge", 0.1197, 0.3749, 0.0434], ["Sn", 0.36, 0.1049, 0.0379], ["Ge", 0.1352, 0.8791, 0.0382], ["Sn", 0.3805, 0.6321, 0.0408], ["Ge", 0.6235, 0.3766, 0.0426], ["Sn", 0.876, 0.1231, 0.0341], ["Ge", 0.6374, 0.874, 0.0444], ["Sn", 0.8657, 0.6145, 0.0382], ["Ge", 0.9905, 0.2859, 0.9979], ["Ge", 0.2845, 0.9113, 0.9846], ["Ge", 0.9858, 0.7678, 0.001], ["Ge", 0.2606, 0.4783, 0.0062], ["Ge", 0.4759, 0.2703, 0.005], ["Ge", 0.7657, 0.9577, 0.9963], ["Ge", 0.5158, 0.7661, 0.0038], ["Ge", 0.7468, 0.4805, 0.9928], ["O", 0.0471, 0.7073, 0.9597], ["Si", 0.5206, 0.642, 0.5365], ["Ba", 0.9063, 0.2176, 0.6148], ["Ba", 0.7846, 0.0313, 0.4589], ["Ba", 0.5985, 0.8128, 0.6221], ["O", 0.7531, 0.823, 0.4356], ["O", 0.5036, 0.2609, 0.7156], ["Ba", 0.292, 0.8601, 0.581], ["O", 0.4052, 0.7891, 0.6611], ["Ba", 0.2054, 0.1888, 0.9091], ["O", 0.2022, 0.6804, 0.9074], ["O", 0.9064, 0.8918, 0.6995], ["Si", 0.1021, 0.6629, 0.4574], ["Ba", 0.1128, 0.5553, 0.6078], ["O", 0.6498, 0.2391, 0.6601], ["O", 0.8797, 0.8607, 0.9817], ["O", 0.8258, 0.1955, 0.8709], ["O", 0.5407, 0.8768, 0.8709], ["Ba", 0.8416, 0.2248, 0.7618], ["O", 0.2704, 0.3963, 0.613], ["Ba", 0.9629, 0.4595, 0.9156], ["O", 0.3178, 0.5667, 0.8551], ["Ba", 0.7179, 0.5936, 0.705], ["O", 0.2633, 0.2183, 0.5318], ["Ba", 0.0359, 0.865, 0.872], ["O", 0.3626, 0.3732, 0.9899], ["O", 0.4397, 0.8952, 0.8055], ["O", 0.7033, 0.3554, 0.8384], ["O", 0.0151, 0.4147, 0.5584], ["O", 0.3216, 0.7933, 0.8587], ["Si", 0.8808, 0.4497, 0.5555], ["Si", 0.0856, 0.0815, 0.7977], ["Si", 0.7723, 0.9223, 0.7067], ["O", 0.4393, 0.8939, 0.9869], ["O", 0.2307, 0.6288, 0.6709], ["O", 0.1034, 0.9455, 0.8087], ["O", 0.8846, 0.3881, 0.4146], ["O", 0.7885, 0.3411, 0.5561], ["Ba", 0.1432, 0.3796, 0.8131], ["O", 0.9622, 0.4117, 0.7752], ["Ba", 0.1541, 0.9512, 0.4832], ["O", 0.1797, 0.8392, 0.6485], ["O", 0.0144, 0.7493, 0.4756], ["O", 0.7127, 0.4426, 0.9055], ["Ba", 0.3314, 0.429, 0.6757], ["O", 0.4914, 0.7475, 0.5632], ["O", 0.1932, 0.6035, 0.4858], ["Ba", 0.8283, 0.7642, 0.5191], ["Si", 0.6982, 0.2172, 0.8504], ["O", 0.0532, 0.1082, 0.6444], ["Si", 0.4198, 0.8997, 0.8494], ["O", 0.2046, 0.5393, 0.9642], ["O", 0.3715, 0.8733, 0.4098], ["Si", 0.3281, 0.6753, 0.8837], ["Si", 0.2722, 0.7644, 0.6732], ["Ba", 0.2282, 0.1735, 0.606], ["O", 0.3673, 0.0563, 0.4918], ["O", 0.8669, 0.3755, 0.9832], ["O", 0.7018, 0.6125, 0.6354], ["O", 0.8274, 0.7459, 0.5921], ["O", 0.5138, 0.4367, 0.4376], ["Ba", 0.0702, 0.2832, 0.5047], ["O", 0.8766, 0.6148, 0.7502], ["O", 0.2564, 0.8081, 0.7163], ["Si", 0.6103, 0.3281, 0.6944], ["O", 0.2632, 0.007, 0.95], ["O", 0.0322, 0.2956, 0.8713], ["Ba", 0.412, 0.1539, 0.8048], ["O", 0.9274, 0.6435, 0.6495], ["O", 0.182, 0.7442, 0.4297], ["Ba", 0.5017, 0.8627, 0.4841], ["O", 0.9704, 0.1346, 0.8213], ["Si", 0.3783, 0.1365, 0.5279], ["Si", 0.8497, 0.652, 0.8496], ["Ba", 0.6915, 0.923, 0.8125], ["O", 0.5576, 0.0174, 0.4287], ["Ba", 0.4872, 0.8807, 0.7247], ["Ba", 0.6728, 0.4511, 0.4935], ["Si", 0.4241, 0.1499, 0.7019], ["O", 0.5195, 0.065, 0.6804], ["O", 0.2484, 0.2884, 0.4399], ["O", 0.193, 0.1627, 0.81], ["Ba", 0.9645, 0.9011, 0.6264], ["O", 0.7183, 0.3587, 0.7187], ["O", 0.6982, 0.9921, 0.9558], ["Si", 0.6689, 0.4631, 0.8644], ["O", 0.5281, 0.4782, 0.8639], ["Ba", 0.3404, 0.4187, 0.5482], ["Ba", 0.1472, 0.0362, 0.701], ["Si", 0.9914, 0.0506, 0.5494], ["Si", 0.9647, 0.175, 0.8636], ["O", 0.3466, 0.3713, 0.8917], ["Ba", 0.4958, 0.47, 0.9374], ["O", 0.71, 0.2497, 0.4404], ["O", 0.9318, 0.5815, 0.8218], ["O", 0.7197, 0.5873, 0.8495], ["O", 0.8511, 0.5345, 0.5224], ["O", 0.3976, 0.0601, 0.5645], ["Si", 0.9621, 0.5511, 0.7782], ["O", 0.8743, 0.0302, 0.5732], ["O", 0.6799, 0.9555, 0.5086], ["O", 0.8562, 0.5127, 0.5961], ["O", 0.0425, 0.1737, 0.5635], ["O", 0.541, 0.242, 0.9636], ["O", 0.8339, 0.7878, 0.8416], ["Si", 0.2729, 0.6705, 0.5163], ["O", 0.0857, 0.9473, 0.5563], ["O", 0.5927, 0.6885, 0.9723], ["Ba", 0.636, 0.4243, 0.6074], ["O", 0.6094, 0.1893, 0.8825], ["O", 0.3673, 0.0207, 0.8636], ["Si", 0.3915, 0.4394, 0.8563], ["O", 0.4875, 0.2294, 0.5219], ["O", 0.3218, 0.1925, 0.6761], ["O", 0.5556, 0.4403, 0.6749], ["O", 0.3812, 0.0753, 0.7358], ["O", 0.372, 0.3757, 0.8187], ["O", 0.044, 0.1063, 0.7568], ["O", 0.6843, 0.145, 0.8138], ["O", 0.6516, 0.0431, 0.6213], ["O", 0.6298, 0.6289, 0.4112], ["Si", 0.182, 0.6733, 0.9513], ["O", 0.284, 0.8064, 0.5103], ["Si", 0.6441, 0.0956, 0.6607], ["Ba", 0.7499, 0.2133, 0.9382], ["O", 0.9682, 0.0662, 0.5053], ["O", 0.7513, 0.0523, 0.6857], ["Ba", 0.4665, 0.2183, 0.4515], ["O", 0.4344, 0.6664, 0.9101], ["O", 0.6838, 0.8277, 0.6885], ["O", 0.2629, 0.7602, 0.9737], ["O", 0.0508, 0.55, 0.435], ["O", 0.5434, 0.5153, 0.5545], ["Ba", 0.6592, 0.1028, 0.5548], ["Ba", 0.2299, 0.7768, 0.7869], ["O", 0.0939, 0.6025, 0.7732], ["O", 0.0549, 0.2714, 0.9563], ["O", 0.7241, 0.9437, 0.7473], ["O", 0.9007, 0.646, 0.8902], ["Ba", 0.6618, 0.7425, 0.9096], ["O", 0.6223, 0.6695, 0.508], ["O", 0.1165, 0.1103, 0.4128], ["Si", 0.8292, 0.6354, 0.6184], ["Ba", 0.4908, 0.0409, 0.9226], ["Ba", 0.03, 0.708, 0.7083], ["O", 0.0134, 0.0743, 0.8894], ["O", 0.4031, 0.6148, 0.5105], ["O", 0.2312, 0.6376, 0.5565]]}, "definitions": "The barrier for holes is the channel's valence edge less the insulator's, and that for electrons is the insulator's conduction edge less the channel's. By our own rule, the glass's valence edge passes over one filled level for every 20 anions, which in oxides usually puts it 0.2 to 0.7 eV under the highest, and with nitrogen can put it further. Its conduction edge passes over up to as many empty levels that are spread over fewer than ten atoms.", "notes_on_the_results": {"caveats": ["The channel has next to no gap in this calculation, and any that the real one has would lower the barrier for electrons."]}, "run_times": ["r²SCAN and HSE06 on the channel's crystal in our DFT code (8 atoms): 55 s on 16 vCPUs (Intel Xeon).", "melt, quench and vibrations of the glass with PET-MAD, 6 runs (101 atoms): 2,441 to 2,555 s each on 4 vCPUs (AMD EPYC).", "r²SCAN relaxation of the glass in our DFT code, 6 runs (101 atoms): 226 to 687 s each on 16 vCPUs (AMD EPYC, Intel Xeon).", "levels of the glass in our DFT code, once with HSE06 and twice with dielectric-dependent PBE0, 6 runs (101 atoms): 217 to 261 s each on 16 vCPUs (AMD EPYC).", "melt and quench of the insulator on the channel with PET-MAD, 10 runs (236 atoms): 516 to 1,487 s each on 16 vCPUs (AMD EPYC, Intel Xeon).", "r²SCAN relaxation of the stack in our DFT code, 10 runs (236 atoms): 444 to 977 s each on 16 vCPUs (AMD EPYC, Intel Xeon)."]}